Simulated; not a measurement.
{"formula": "Ba2MgZn3Si4", "space_group": "P-4m2", "property": "relaxed structure and formation energy", "method": {"name": "r²SCAN", "program": "dft", "known_error": "On alloys and other crystals with few anions or none in our tests, it missed measured formation enthalpies by 0.05 eV per atom and volumes by 1.5% on average. Its competing phases and elements may have used any of our builds. Put on one zero, their energies agreed within 0.13 meV per atom in nine of ten, but about one magnetic run in fifty ended in another state."}, "notes": ["A learned potential took the relaxation's first steps, and DFT finished it. No distortion of lower symmetry was looked for, except any that an order of spins or orbitals brings, so the crystal may be unstable against one.", "The hull is built from a list of measured and predicted phases of these elements, in the same method. Most of those were relaxed by a learned potential and then loosely by DFT, which in a few left the potential's cell as it was.", "The states at the Fermi level are averaged over about 0.1 eV.", "A label such as Zn1 counts that element's sites, in the structure's order.", "Our list of phases has no other structure of this formula, so none was compared."], "structure": {"cell": {"a": 4.446, "c": 10.802}, "sites": [["Ba", "2g", 0, 0.5, 0.2558], ["Mg", "1a", 0, 0, 0], ["Zn", "1b", 0.5, 0.5, 0], ["Zn", "2g", 0, 0.5, 0.6255], ["Si", "1c", 0.5, 0.5, 0.5], ["Si", "1d", 0, 0, 0.5], ["Si", "2g", 0, 0.5, 0.862]], "relaxed_in": "r²SCAN", "before_relaxation": {"source": "a calculated one from the Alexandria database", "space_group": "P-4m2", "cell": {"a": 4.465, "c": 10.915}, "sites": [["Ba", "2g", 0, 0.5, 0.2556], ["Mg", "1a", 0, 0, 0], ["Zn", "1b", 0.5, 0.5, 0], ["Zn", "2g", 0, 0.5, 0.6255], ["Si", "1c", 0.5, 0.5, 0.5], ["Si", "1d", 0, 0, 0.5], ["Si", "2g", 0, 0.5, 0.862]]}}, "values": {"formation_energy_eV_per_atom": -0.313, "energy_above_hull_meV_per_atom": 53, "cohesive_energy_eV_per_atom": 3.2, "band_gap_eV": 0.0, "states_at_fermi_level_per_eV_per_atom": 0.23, "unenhanced_sommerfeld_coefficient_mJ_per_K2_per_mol_of_atoms": 0.54, "density_g_per_cm3": 4.72, "volume_Å3_per_atom": 21.35, "magnetic_order": "none", "dimensions_of_bonding": 3, "is_polar": false, "nearest_neighbours_Å": {"Zn–Si": 2.55, "Mg–Si": 2.68, "Ba–Si": 3.39}, "neighbours": {"Ba": "8 Si (4 at 3.39 and 4 at 3.45 Å), 6 Zn (4 at 3.40 and 2 at 3.55 Å) and 2 Mg at 3.55 Å", "Mg": "4 Si at 2.68 Å, 4 Zn at 3.14 Å and 4 Ba at 3.55 Å", "Zn1": "4 Si at 2.68 Å, 4 Mg at 3.14 Å and 4 Ba at 3.55 Å", "Zn2": "5 Si (1 at 2.55 and 4 at 2.60 Å) and 4 Ba at 3.40 Å", "Si1 and Si2": "4 Zn at 2.60 Å, 4 Si at 3.14 Å and 4 Ba at 3.45 Å", "Si3": "3 Zn (1 at 2.55 and 2 at 2.68 Å), 2 Mg at 2.68 Å and 4 Ba at 3.39 Å"}, "lowest_mixture_of_other_formulas": [{"formula": "BaZn2Si2", "space_group": "I4/mmm", "share_of_atoms": 0.647, "formation_energy_eV_per_atom": -0.352, "structure_is_from": "the Materials Project"}, {"formula": "BaMg4Si3", "space_group": "P4/mmm", "share_of_atoms": 0.2, "formation_energy_eV_per_atom": -0.339, "structure_is_from": "the Materials Project"}, {"formula": "Ba2ZnSi3", "space_group": "Fmmm", "share_of_atoms": 0.132, "formation_energy_eV_per_atom": -0.501, "structure_is_from": "Alexandria"}, {"formula": "BaZn13", "space_group": "Fm-3c", "share_of_atoms": 0.021, "formation_energy_eV_per_atom": -0.216, "structure_is_from": "the Materials Project"}], "energy_above_that_mixture_meV_per_atom": 53}, "notes_on_the_results": {"notes": ["The formation energy is relative to bcc Ba, hcp Mg, hcp Zn and diamond Si.", "No lower state came from starting with parallel spins.", "Its electrons could fill whole bands, but these overlap the next by at least 0.80 eV."]}, "run_times": {"relaxation_and_ground_state": ["The learned potential PET-MAD, first guess at the structure, which DFT may not use (10 atoms): 15 s on 4 vCPUs (AMD EPYC).", "r²SCAN single point, 5 runs (10 atoms): from 11 s (144 k-points, light settings) to 19 s (384 k-points) on 4 vCPUs (AMD EPYC), summing to 78 s.", "r²SCAN relaxation (10 atoms, 196 k-points, 5 steps): 11 s on 16 vCPUs (AMD EPYC).", "r²SCAN single point with band energies (10 atoms, 200 k-points, bands at 121 k-points): 13 s on 16 vCPUs (AMD EPYC).", "Together these used 13 vCPU-minutes."]}}